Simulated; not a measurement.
{"formula": "Ba2GeO2S2", "space_group": "P2_1/m", "property": "quasiparticle band gap", "method": {"name": "G₀W₀ from r²SCAN, without phonons or spin–orbit coupling, but for the values that name the coupling", "program": "dft", "known_error": "In our tests on 25 oxides such as SnO₂, CaO and LaAlO₃, G₀W₀ from r²SCAN missed 12 measured band gaps by 0.4 eV on average, either way, and lay 0.3 above 13 edges of absorption."}, "notes": ["For the gap with spin–orbit coupling, each band edge is moved as the coupling moves it in r²SCAN.", "Excitons absorb light below this gap: by some tens of meV in a covalent semiconductor, by up to several tenths of an eV in an oxide, and by 1 to 4 eV where molecular ions or separate groups, such as NO₂⁻ or VO₄³⁻, hold them.", "The DFT code gives the quasiparticle levels, and our own scripts extrapolate them in plane waves and k-points and interpolate them onto a denser mesh of k-points.", "Coordinates of k are in the reciprocal axes of the conventional cell."], "caution": "Some of these results are doubtful; see the notes after them.", "structure": {"cell": {"a": 6.651, "b": 6.207, "c": 8.037, "beta": 107.91}, "sites": [["Ba", "2e", 0.1878, 0.25, 0.0347], ["Ba", "2e", 0.2089, 0.25, 0.5516], ["Ge", "2e", 0.7728, 0.25, 0.1984], ["O", "4f", 0.0546, 0.5249, 0.7537], ["S", "2e", 0.5955, 0.25, 0.3875], ["S", "2e", 0.6207, 0.25, 0.914]], "relaxed_in": "r²SCAN", "starting_structure": "a calculated one from the Open Quantum Materials Database"}, "values": {"band_gap_eV": 4.89, "gap_type": "indirect, but nearly direct", "valence_top_at": "Γ", "conduction_bottom_at": "zone-boundary point k = (0.5, 0, 0)", "least_direct_gap_eV": 4.94, "least_direct_gap_at": "zone-boundary point k = (0.5, 0, 0)", "numerical_error_eV": 0.09, "quasiparticle_weight_at_valence_top": 0.78, "quasiparticle_weight_at_conduction_bottom": 0.83, "gap_between_the_same_states_in_r²SCAN_eV": 3.3, "gap_between_the_same_states_with_bare_exchange_eV": 10.4, "band_gap_with_spin_orbit_eV": 4.89, "least_direct_gap_with_spin_orbit_eV": 4.94}, "ground_state": {"method": "r²SCAN", "program": "dft", "energy_above_hull_meV_per_atom": 16, "band_gap_eV": 3.3, "magnetic_order": "none"}, "notes_on_the_results": {"notes": ["Other k-points, in another valley or along a flat band, lie so near an edge in energy that whether the gap is direct is too close to tell. Taken at face value, the valence band is 0.04 eV lower at the zone-boundary point k = (0.5, 0, 0) than at Γ.", "On 18 k-points, with the screening and the empty bands cut off at 100 eV, G₀W₀'s gap is an unconverged 4.67 eV. Extrapolating the mesh, from 12 and 18 points, changes that by 0.00 eV. Extrapolating the basis, by runs with harder PAW files and cutoffs of up to 260 eV on a coarser mesh, and by a remainder that is fitted to higher cutoffs in small cells, changes it by +0.22 eV. An edge lies between the mesh's points, where the correction is interpolated. The numerical error is about ±0.09 eV, mostly from interpolating between the mesh's k-points.", "Spin–orbit coupling changes r²SCAN's gap by under 0.02 eV."]}, "run_times": {"this_property": ["G₀W₀@r²SCAN quasiparticle energies with their ground state, 4 runs (14 atoms): from 15 s (2 k-points, 775 bands, 100 eV screening cutoff) to 51 s (12 k-points, 775 bands, 100 eV screening cutoff) on 4 vCPUs (Intel Xeon), summing to 2.4 min.", "G₀W₀@r²SCAN quasiparticle energies with their ground state, 2 runs (14 atoms): 26 s (18 k-points, 775 bands, 100 eV screening cutoff) and 2.3 min (2 k-points, 3,064 bands, 260 eV screening cutoff) on 16 vCPUs (Intel Xeon).", "r²SCAN single point with band energies (14 atoms, 30 k-points, bands at 9 k-points): 14 s on 4 vCPUs (Intel Xeon).", "r²SCAN+SOC single point with band energies (14 atoms, 30 k-points, with a search for the band edges over many further k-points): 21 s on 16 vCPUs (Intel Xeon).", "Together these used 60 vCPU-minutes."]}}